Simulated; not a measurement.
{"material": "amorphous In₇₈Ga₁₆Zn₆ oxide", "family": "amorphous oxide semiconductors", "design": {"base": "In", "second": "Zn", "second_percent": 6, "third": "Ga", "third_percent": 16, "fourth": null, "fourth_percent": 0}, "nominal_atomic_percent": {"Ga": 6.48, "In": 31.58, "O": 59.51, "Zn": 2.43}, "method": "One cell of this glass, which learned potentials quenched from the melt and DFT then relaxed. One cell's values scatter about the glass's. Springs kept the hot anions from pairing. So fast a quench leaves more disorder than a real glass has, and the composition may really crystallise or unmix. VASP then calculated the cells in r²SCAN+rVV10 at one k-point, without spin. A cell counts as relaxed if no force is over 0.15 eV/Å. A learned potential proposes how the ions follow a strain or a field, and directions in which it slides are pinned. That can leave one cell's modulus a fifth too high. The moduli are Voigt's averages, an upper bound. Neighbours are counted within 1.32 times the cation's usual distance to its three nearest anions, and their means are over the cations. The mean bond length averages each kind of bond's median. The formation energy is from the elements' crystals and molecules, whose runs had their own cutoff and k-meshes, with no correction. The electrons' responses are plain r²SCAN's. ε∞ is from our DFT code, by perturbation theory on a 3×3×3 mesh, with the cells as VASP had relaxed them. The ions' part of κ is VASP's, with Born charges from a finite field at one k-point. The spectrum is VASP's, of independent electrons on a 3×3×3 mesh, with the empty bands raised by HSE06's shift. Tauc's line is fitted where α is 30,000 to 200,000 per cm, and no gap is given where it ends well below the cells' lowest transitions. The index is at 633 nm, from our DFT code's ε∞, with that spectrum's dispersion.", "check_against_measurements": {"summary": "Against measurements on dense films and bulk glasses of oxides and oxynitrides, this method's mean error, and its root-mean-square error in a change, were: density 1% low and 5% (45 cases); Young's modulus 18% low and 21% (29 cases); index 1% high and 3% (34 cases); dielectric constant κ 3% low and 37% (76 cases); Tauc gap 13% low and 23% (31 cases, and 1 with no value). Over amorphous materials of all sorts, they were 1% high and 2% for 50 bond lengths, and 1% high and 13% for 53 coordination numbers. No formation energy or thermal conductivity was compared. Those cases had ε∞ from VASP's finite field at one k-point, so the index and κ with our DFT code's ε∞ haven't been compared with measurements.", "properties": {"density": {"bar": "met", "least_change_taken_as_resolved": "12%"}, "Young's modulus": {"bar": "missed, with an error in a change of 21% (23% among films), against a bar of 11% and 64% for predicting no change", "least_change_taken_as_resolved": "26%"}, "refractive index": {"bar": "missed, with an error in a change of 4.1% among films, against a bar of 3.5% and 19% for predicting no change", "least_change_taken_as_resolved": "7%"}, "dielectric constant κ": {"bar": "missed, with an error in a change of 37% (45% among films), against a bar of 15% and 90% for predicting no change", "least_change_taken_as_resolved": "57%"}, "mean bond length": {"bar": "missed, with an error in a change of 2.7% among films, against a bar of 2% and 22% for predicting no change", "least_change_taken_as_resolved": "4%"}, "mean coordination number": {"bar": "missed, with an error in a change of 13% (15% among films), against a bar of 10% and 69% for predicting no change", "least_change_taken_as_resolved": "17%"}}}, "atoms_in_the_cell": {"Ga": 6, "In": 32, "O": 60, "Zn": 3}, "density_g_per_cm3": 6.363, "youngs_modulus_gpa": 106.397, "mean_coordination": 5.171, "mean_bond_length_angstrom": 2.096, "formation_energy_ev_per_atom": -1.77, "static_dielectric_constant": 12.898, "refractive_index": 2.154, "bulk_modulus_gpa": 113.685, "shear_modulus_gpa": 39.582, "electronic_dielectric_constant": 4.326, "hse06_gap_between_levels_at_gamma_ev": 2.095, "failures": [], "structure_from_the_learned_potential": {"cubic_cell_side_angstrom": 11.113, "positions_angstrom": {"Ga": [[10.21, 4.467, 10.38], [1.831, 1.528, 2.941], [5.429, 1.739, 8.632], [3.896, 1.546, 0.136], [4.951, 10.081, 2.099], [8.982, 8.653, 7.312]], "In": [[9.078, 4.798, 2.464], [1.938, 4.063, 0.847], [1.82, 10.124, 0.911], [0.026, 7.144, 1.453], [5.998, 6.509, 1.708], [8.914, 5.424, 6.971], [0.265, 9.809, 3.399], [11.037, 3.082, 5.439], [7.399, 2.401, 11.003], [5.872, 5.186, 4.767], [5.86, 8.403, 7.279], [3.145, 6.879, 2.499], [0.447, 1.029, 7.887], [3.476, 6.853, 6.299], [8.438, 1.092, 8.002], [3.133, 10.386, 5.38], [2.28, 3.354, 8.874], [10.505, 9.54, 10.012], [8.526, 10.019, 1.753], [8.734, 1.807, 2.893], [3.086, 9.969, 8.801], [5.578, 4.541, 7.882], [10.655, 1.588, 11.047], [5.201, 3.121, 2.437], [8.362, 10.449, 4.966], [6.732, 9.874, 10.207], [3.29, 2.959, 5.757], [0.489, 6.582, 4.937], [4.479, 7.202, 10.046], [8.522, 7.06, 10.235], [5.777, 0.962, 5.315], [0.904, 6.822, 8.964]], "O": [[11.072, 8.647, 5.055], [9.395, 5.685, 0.585], [10.468, 9.219, 1.592], [7.31, 0.866, 3.999], [3.718, 10.881, 0.981], [9.757, 11.108, 3.554], [5.203, 2.916, 4.489], [1.348, 10.256, 10.079], [10.004, 0.319, 9.293], [8.709, 7.324, 6.075], [4.05, 6.268, 0.671], [9.768, 3.322, 3.763], [7.008, 0.714, 9.575], [4.832, 5.164, 2.896], [9.208, 2.928, 9.995], [2.47, 6.915, 4.449], [1.654, 2.774, 4.281], [9.976, 1.925, 6.819], [6.502, 10.152, 1.155], [9.422, 5.647, 8.957], [7.09, 4.694, 6.447], [7.617, 8.308, 8.507], [6.563, 7.04, 10.922], [2.614, 7.93, 9.451], [4.075, 0.741, 9.501], [10.648, 5.047, 5.958], [7.41, 5.963, 3.284], [4.947, 6.51, 8.133], [3.753, 8.969, 6.787], [7.545, 3.382, 1.878], [6.589, 1.604, 7.143], [8.593, 9.143, 10.839], [8.844, 0.933, 0.976], [1.484, 5.71, 1.917], [4.127, 3.033, 7.871], [7.823, 8.967, 3.516], [3.105, 2.428, 1.931], [1.881, 11.008, 3.874], [6.493, 9.902, 5.928], [4.132, 4.888, 6.029], [0.949, 4.869, 9.741], [10.855, 7.526, 10.558], [5.567, 1.894, 0.855], [0.796, 0.752, 1.574], [1.742, 8.492, 2.14], [10.2, 6.508, 3.282], [4.93, 8.193, 2.539], [9.12, 10.419, 6.861], [1.657, 10.574, 7.196], [4.767, 10.504, 3.891], [5.51, 7.236, 5.44], [1.497, 2.831, 6.975], [6.252, 3.295, 9.422], [5.072, 9.145, 9.244], [3.336, 3.3, 10.668], [3.896, 0.984, 6.141], [10.6, 8.452, 8.169], [11.015, 3.516, 0.801], [1.45, 6.994, 6.942], [1.088, 1.874, 9.652]], "Zn": [[5.884, 8.783, 4.299], [0.775, 8.928, 6.769], [8.598, 7.324, 4.134]]}}, "structure_relaxed_by_dft": {"cubic_cell_side_angstrom": 11.105, "positions_angstrom": {"Ga": [[10.205, 4.466, 10.373], [1.829, 1.532, 2.933], [5.429, 1.738, 8.616], [3.892, 1.539, 0.134], [4.94, 10.063, 2.093], [8.976, 8.647, 7.303]], "In": [[9.088, 4.798, 2.461], [1.936, 4.069, 0.839], [1.814, 10.096, 0.886], [0.019, 7.152, 1.464], [5.997, 6.474, 1.707], [8.909, 5.413, 6.973], [0.264, 9.821, 3.397], [11.04, 3.082, 5.437], [7.396, 2.402, 10.999], [5.865, 5.174, 4.765], [5.856, 8.392, 7.265], [3.14, 6.861, 2.501], [0.453, 1.025, 7.896], [3.47, 6.844, 6.289], [8.44, 1.115, 8.007], [3.124, 10.386, 5.385], [2.279, 3.357, 8.865], [10.498, 9.54, 10.004], [8.509, 10.017, 1.744], [8.73, 1.808, 2.897], [3.094, 9.96, 8.787], [5.566, 4.544, 7.884], [10.645, 1.584, 11.048], [5.207, 3.111, 2.433], [8.363, 10.437, 4.963], [6.726, 9.885, 10.19], [3.297, 2.953, 5.753], [0.472, 6.591, 4.945], [4.49, 7.203, 10.05], [8.516, 7.062, 10.231], [5.772, 0.952, 5.299], [0.913, 6.828, 8.967]], "O": [[11.073, 8.657, 5.054], [9.39, 5.699, 0.586], [10.452, 9.226, 1.593], [7.297, 0.846, 3.972], [3.706, 10.859, 0.965], [9.764, 0.02, 3.576], [5.207, 2.91, 4.486], [1.35, 10.267, 10.046], [9.995, 0.321, 9.295], [8.725, 7.308, 6.063], [4.037, 6.252, 0.667], [9.762, 3.324, 3.772], [7.007, 0.727, 9.57], [4.817, 5.15, 2.9], [9.2, 2.921, 9.976], [2.459, 6.875, 4.446], [1.663, 2.788, 4.273], [9.972, 1.94, 6.824], [6.494, 10.143, 1.145], [9.424, 5.649, 8.955], [7.081, 4.697, 6.448], [7.608, 8.271, 8.495], [6.558, 7.021, 10.92], [2.623, 7.935, 9.458], [4.075, 0.73, 9.486], [10.636, 5.042, 5.949], [7.405, 5.943, 3.284], [4.934, 6.512, 8.132], [3.748, 8.961, 6.779], [7.543, 3.389, 1.874], [6.591, 1.595, 7.126], [8.582, 9.139, 10.824], [8.835, 0.934, 0.978], [1.472, 5.71, 1.91], [4.124, 3.033, 7.87], [7.816, 8.963, 3.502], [3.118, 2.415, 1.922], [1.867, 11.019, 3.897], [6.492, 9.895, 5.919], [4.127, 4.881, 6.031], [0.957, 4.875, 9.747], [10.87, 7.535, 10.563], [5.572, 1.878, 0.852], [0.794, 0.736, 1.569], [1.745, 8.49, 2.154], [10.192, 6.51, 3.285], [4.926, 8.173, 2.527], [9.109, 10.425, 6.867], [1.664, 10.574, 7.192], [4.747, 10.498, 3.889], [5.508, 7.225, 5.429], [1.498, 2.82, 6.97], [6.252, 3.304, 9.422], [5.075, 9.141, 9.231], [3.336, 3.298, 10.657], [3.899, 0.981, 6.152], [10.595, 8.439, 8.169], [10.997, 3.514, 0.818], [1.449, 6.986, 6.944], [1.08, 1.894, 9.656]], "Zn": [[5.877, 8.773, 4.286], [0.778, 8.928, 6.776], [8.577, 7.315, 4.128]]}}, "run_times": ["r²SCAN response to a field in our DFT code, 4 runs (99 to 101 atoms): 27 to 30 s each on one H100."]}